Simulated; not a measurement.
{"formula": "BaLa2(TeO6)(O2)", "space_group": "P-1", "property": "orbital make-up of the electronic states", "method": {"name": "r²SCAN, with Löwdin's projections of the states", "program": "our DFT code", "known_error": "In our tests on 61 crystals, our DFT code and VASP agreed within 0.05 eV on a centre and 1 point on a share nine times in ten, but another choice of orbitals often changes a share by 10 to 60% of itself, and typically moves a centre by 0.1 eV, or by 0.3 for an early metal's d and 0.7 for a metal's p."}, "notes": ["Our DFT code projects the states on free atoms' orbitals, made orthogonal by Löwdin's method, and our own script averages over energy, so counts and shares are approximate.", "A shell's centre is the mean energy of the middle 80% of its filled states, over all its element's atoms, and its marks are the means around their 10% and 90% points. Its count includes its share of the bonds, so a formally empty shell has one too.", "What a shell has below the lowest energy that is counted, as in the 2s bands of N, O and F, is left out, so its count can be short.", "Energies are from the valence-band top, and states are counted down to −12 eV, or −17 for Ba 5p and Te 5s. A shell may have gaps between its marks, so its centre is a mean and needn't be a level. Weight in a distant band can pull a mark far out, and the centre too.", "The shares of the highest filled and the lowest empty state are means over any states that are degenerate with them. Those within 0.3 eV can differ, since a flatter band nearby can outweigh that state.", "The rest of the states lies in shells that aren't named, such as most elements' outer s, or in no orbital, as between the atoms. At the lowest empty state it is so large that the named shells are a poor description. Most metals' empty p shells aren't projected on, so their neighbours' counts and shares take in part of that weight.", "The empty d shell of Ba is projected on for the shares, and not for the counts.", "The d shells of Ba and La are wide enough to take in part of the neighbours' states, so their weight in the filled states can be too high.", "The f shell of La is empty in the free atom, so its count is mixed in from other states, and its weight in the filled states depends much on the projection.", "r²SCAN puts the empty f levels of La too low, so their share of the lowest empty states can be too high.", "These states are calculated without spin–orbit coupling, which would split Ba 5p and Te 5p.", "The remaining notes are on the crystal's structure and ground state.", "The gap in r²SCAN is typically 20 to 30% too narrow, by our tests."], "values": {"filled_shells": {"Ba 5p": {"electrons_per_atom": 5.9, "centre_eV": -11.3, "lower_mark_eV": -11.6, "upper_mark_eV": -10.3}, "La 5d": {"electrons_per_atom": 1.1, "centre_eV": -2.83, "lower_mark_eV": -5.2, "upper_mark_eV": -1.3}, "La 4f": {"electrons_per_atom": 0.2, "centre_eV": -1.93, "lower_mark_eV": -4.7, "upper_mark_eV": -0.7}, "Te 5s": {"electrons_per_atom": 0.7, "centre_eV": -9.05, "lower_mark_eV": -11.5, "upper_mark_eV": -8.9}, "Te 5p": {"electrons_per_atom": 1.2, "centre_eV": -5.26, "lower_mark_eV": -5.5, "upper_mark_eV": -4.9}, "O 2p": {"electrons_per_atom": 4.8, "centre_eV": -2.5, "lower_mark_eV": -5.3, "upper_mark_eV": -0.8}}, "shares_within_0.3_eV_of_the_valence_band_top_percent": {"O 2p": 94, "Ba 5d": 2, "La 5d": 1, "La 4f": 1, "the rest": 1}, "shares_within_0.3_eV_of_the_conduction_band_bottom_percent": {"O 2p": 22, "Te 5s": 19, "La 5d": 10, "Ba 5d": 9, "La 4f": 7, "the rest": 34}, "shares_of_the_highest_filled_state_percent": {"O 2p": 97, "La 4f": 1, "La 5d": 1, "the rest": 2}, "shares_of_the_lowest_empty_state_percent": {"O 2p": 19, "Te 5s": 17, "Ba 5d": 11, "La 5d": 8, "La 4f": 5, "the rest": 40}}, "structure": {"cell": {"a": 5.724, "b": 5.876, "c": 7.22, "alpha": 74.22, "beta": 79.75, "gamma": 70.42}, "sites": [["Ba", "1a", 0, 0, 0], ["La", "2i", 0.4156, 0.3387, 0.3326], ["Te", "1b", 0, 0, 0.5], ["O", "2i", 0.1122, 0.1874, 0.2605], ["O", "2i", 0.2365, 0.0642, 0.6272], ["O", "2i", 0.2605, 0.7016, 0.4555], ["O", "2i", 0.4066, 0.6195, 0.008]], "relaxed_in": "r²SCAN", "starting_structure": "a calculated one from the Alexandria database"}, "ground_state": {"method": "r²SCAN", "program": "our DFT code", "energy_above_hull_meV_per_atom": 118, "magnetic_order": "none"}, "notes_on_the_results": {"notes": ["The highest energy at which Ba 5p holds most of the states is −10.88 eV, and the next band begins 1.60 eV above that."]}, "run_times": {"this_property": ["Our DFT code, r²SCAN single point with density of states, 2 runs (12 atoms, 100 k-points, 968-point k-mesh for the density of states): 42 to 45 s each on 16 vCPUs (AMD EPYC).", "Of these, the runs added for the analysis of the shells (methods run: r²SCAN) used 12 vCPU-minutes.", "Of these, the runs added for the analysis of the band edges (methods run: r²SCAN) used 11 vCPU-minutes.", "A calculation may also rest on runs that weren't added for it."]}}